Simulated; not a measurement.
{"formula": "Ca2PtAu", "space_group": "Amm2", "property": "relaxed structure and formation energy", "method": {"name": "r²SCAN", "program": "our DFT code", "known_error": "On alloys and other crystals with few anions or none in our tests, it missed measured formation enthalpies by 0.05 eV per atom and volumes by 1.5% on average. Its competing phases and elements may have used one too. Put on one zero, their energies agreed within 0.13 meV per atom in nine of ten, but about one magnetic run in fifty ended in another state."}, "notes": ["A learned potential took the relaxation's first steps, and DFT finished it. No distortion of lower symmetry was looked for, except any that an order of spins or orbitals brings, so the crystal may be unstable against one.", "The values with spin–orbit coupling rest on a further run, with no atom moved. All the others leave it out. In our tests on six compounds, our DFT code and VASP differed by 0.01 eV per atom on average in the coupling's effect on the formation energy.", "The hull is built from a list of measured and predicted phases of these elements, in the same method. Most of those were relaxed by a learned potential and then loosely by DFT, which in a few left the potential's cell as it was.", "In our tests the cohesive energies of 22 transition metals missed by 0.4 eV per atom on average, and a compound carries its elements' errors in proportion.", "The states at the Fermi level are averaged over about 0.1 eV.", "A label such as Ca1 counts that element's sites, in the structure's order.", "The formation energy is relative to fcc Ca, fcc Pt and fcc Au."], "structure": {"cell": {"a": 4.452, "b": 3.98, "c": 10.793}, "sites": [["Ca", "2a", 0, 0, 0], ["Ca", "2b", 0.5, 0, 0.2815], ["Pt", "2a", 0, 0, 0.7208], ["Au", "2b", 0.5, 0, 0.5628]], "relaxed_in": "r²SCAN", "before_relaxation": {"source": "a calculated one from the Alexandria database", "space_group": "Amm2", "cell": {"a": 4.505, "b": 3.971, "c": 10.88}, "sites": [["Ca", "2a", 0, 0, 0], ["Ca", "2b", 0.5, 0, 0.2807], ["Pt", "2a", 0, 0, 0.7218], ["Au", "2b", 0.5, 0, 0.5611]]}}, "values": {"formation_energy_eV_per_atom": -0.923, "energy_above_hull_meV_per_atom": 10, "cohesive_energy_eV_per_atom": 4.24, "band_gap_eV": 0.0, "states_at_fermi_level_per_eV_per_atom": 0.34, "unenhanced_sommerfeld_coefficient_mJ_per_K2_per_mol_of_atoms": 0.8, "density_g_per_cm3": 8.2, "volume_Å3_per_atom": 23.9, "magnetic_order": "none", "formation_energy_with_spin_orbit_eV_per_atom": -0.892, "band_gap_with_spin_orbit_eV": 0.0, "states_at_fermi_level_with_spin_orbit_per_eV_per_atom": 0.36, "dimensions_of_bonding": 3, "is_polar": true, "nearest_neighbours_Å": {"Pt–Au": 2.8, "Ca–Pt": 3.01, "Ca–Au": 3.04}, "neighbours": {"Ca1": "3 Pt (1 at 3.01 and 2 at 3.10 Å), 4 Au at 3.06 Å and 6 Ca (2 at 3.77 and 4 at 3.80 Å)", "Ca2": "3 Au (1 at 3.04 and 2 at 3.09 Å), 4 Pt at 3.06 Å and 6 Ca (2 at 3.77 and 4 at 3.80 Å)", "Pt": "2 Au at 2.80 Å and 7 Ca (1 at 3.01, 4 at 3.06 and 2 at 3.10 Å)", "Au": "2 Pt at 2.80 Å and 7 Ca (1 at 3.04, 4 at 3.06 and 2 at 3.09 Å)"}, "shortest_distances_of_other_pairs_Å": {"Pt–Pt": 3.98, "Au–Au": 3.98}, "lowest_mixture_of_other_formulas": [{"formula": "Ca4PtAu3", "space_group": "Pmm2", "share_of_atoms": 0.667, "formation_energy_eV_per_atom": -0.888, "structure_is_from": "Alexandria"}, {"formula": "CaPt", "space_group": "P6_3/mmc", "share_of_atoms": 0.333, "formation_energy_eV_per_atom": -0.971, "structure_is_by_analogy": true}], "energy_above_that_mixture_meV_per_atom": -8}, "notes_on_the_results": {"notes": ["The crystal lies 10 meV per atom above another structure of this formula, one from Alexandria in space group P2_1/m. That structure has a formation energy of −0.933 eV per atom and 23.9 Å³ per atom, and is listed with 8 atoms in its primitive cell. On its own mesh of k-points, that structure's gap is zero in r²SCAN.", "No lower state came from starting with parallel spins."]}, "run_times": {"relaxation_and_ground_state": ["The learned potential PET-MAD, first guess at the structure, which DFT may not use (4 atoms): 28 s on 4 vCPUs (Intel Xeon).", "Our DFT code, r²SCAN single point, 4 runs (4 atoms): from 9 s (320 k-points, light settings) to 16 s (320 k-points, spin-polarised, light settings) on 4 vCPUs (AMD EPYC), summing to 49 s.", "Our DFT code, r²SCAN relaxation (4 atoms, 420 k-points, 4 steps): 18 s on 4 vCPUs (AMD EPYC).", "Our DFT code, r²SCAN relaxation (4 atoms, 2,160 k-points, 5 steps): 26 s on 16 vCPUs (AMD EPYC).", "Our DFT code, r²SCAN single point with band energies (4 atoms, 480 k-points, bands at 358 k-points): 22 s on 4 vCPUs (AMD EPYC).", "Our DFT code, r²SCAN single point with density of states (4 atoms, 1,755 k-points): 37 s on 4 vCPUs (AMD EPYC).", "Our DFT code, r²SCAN+SOC single point with density of states (4 atoms, 1,755 k-points): 51 s on 16 vCPUs (AMD EPYC).", "Together these used 31 vCPU-minutes."]}}